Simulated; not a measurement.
{"formula": "Mn3Sb2O4I4", "space_group": "Cmce", "property": "relaxed structure and formation energy", "method": {"name": "r²SCAN+U+rVV10 (U = 1.7 eV on Mn)", "program": "our DFT code", "known_error": "On oxides and halides with a U in our tests, it missed measured formation enthalpies by 0.03 eV per atom and volumes by 2% on average. Its competing phases and elements may have used any of our builds. Put on one zero, their energies agreed within 0.13 meV per atom in nine of ten, but about one magnetic run in fifty ended in another state."}, "notes": ["A learned potential took the relaxation's first steps, and DFT finished it. No distortion of lower symmetry was looked for, except any that an order of spins or orbitals brings, so the crystal may be unstable against one.", "The values with spin–orbit coupling rest on a further run, with no atom moved and the spins started along c. All the others leave it out. In our tests on six compounds, our DFT code and VASP differed by 0.01 eV per atom on average in the coupling's effect on the formation energy.", "The hull is built from a list of measured and predicted phases of these elements, in the same method. Most of those were relaxed by a learned potential and then loosely by DFT, which in a few left the potential's cell as it was.", "The energies of the metals with a U, and of O₂, F₂ and Cl₂, each have a shift that is fitted to measured formation enthalpies.", "A label such as Mn1 counts that element's sites, in the structure's order.", "Our list of phases has no other structure of this formula, so none was compared.", "In our tests on oxides, the gap in r²SCAN with a U missed measured ones by 0.5 eV on average, and was about as often too wide as too narrow.", "r²SCAN+U+rVV10 can choose the wrong magnetic order, or give one to a crystal that really has none."], "values": {"formation_energy_eV_per_atom": -1.303, "energy_above_hull_meV_per_atom": 0, "band_gap_eV": 2.24, "gap_is_direct": false, "least_direct_gap_eV": 2.27, "density_g_per_cm3": 4.91, "volume_Å3_per_atom": 25.48, "magnetic_order": "antiferromagnetic", "kind_of_order_is_decided_in_this_method": true, "net_moment_μB_per_formula_unit": 0.0, "formation_energy_with_spin_orbit_eV_per_atom": -1.29, "band_gap_with_spin_orbit_eV": 2.19, "dimensions_of_bonding": 2, "is_polar": false, "nearest_neighbours_Å": {"Sb–O": 1.95, "Mn–O": 2.0, "Mn–I": 2.9}, "neighbours": {"Mn1": "2 O at 2.00 Å (180° apart) and 4 I (2 at 2.96 and 2 at 2.99 Å) [MnO₂I₄ octahedron]", "Mn2": "2 O at 2.03 Å (160° apart), 4 I (2 at 2.90 and 2 at 3.26 Å) and 2 Mn at 3.25 Å [MnO₂I₄ octahedron, uneven bonds, angles 79 to 107°]", "Sb": "3 O (1 at 1.95 and 2 at 2.03 Å), 1 Sb at 3.21 Å and 2 I at 3.54 Å [1 more I at 3.93 Å]", "O1": "1 Mn at 2.00 Å and 2 Sb at 2.03 Å", "O2": "1 Sb at 1.95 Å and 2 Mn at 2.03 Å", "I1": "3 Mn (2 at 2.90 and 1 at 2.99 Å)", "I2": "3 Mn (1 at 2.96 and 2 at 3.26 Å) and 2 Sb at 3.54 Å"}, "shortest_distances_of_other_pairs_Å": {"Mn–Sb": 3.56}, "lowest_mixture_of_other_formulas": [{"formula": "Mn3Sb5O9I3", "space_group": "P-1", "share_of_atoms": 0.615, "formation_energy_eV_per_atom": -1.473, "structure_is_from": "the Materials Project"}, {"formula": "MnI2", "space_group": "P-3m1", "share_of_atoms": 0.323, "formation_energy_eV_per_atom": -0.848, "structure_is_from": "the Materials Project"}, {"formula": "MnO", "space_group": "Fm-3m", "share_of_atoms": 0.061, "formation_energy_eV_per_atom": -1.976, "structure_is_from": "the Materials Project"}], "energy_above_that_mixture_meV_per_atom": -1}, "structure": {"cell": {"a": 6.504, "b": 13.604, "c": 14.974}, "sites": [["Mn", "4a", 0, 0, 0], ["Mn", "8e", 0.25, 0.0115, 0.25], ["Sb", "8f", 0, 0.1012, 0.4449], ["O", "8d", 0.3082, 0, 0], ["O", "8f", 0, 0.0378, 0.3281], ["I", "8f", 0, 0.1335, 0.8417], ["I", "8f", 0, 0.1676, 0.1258]], "relaxed_in": "r²SCAN+U+rVV10 (U = 1.7 eV on Mn)", "before_relaxation": {"source": "a calculated one from the Materials Project", "space_group": "Cmce", "cell": {"a": 6.623, "b": 14.659, "c": 15.382}, "sites": [["Mn", "4a", 0, 0, 0], ["Mn", "8e", 0.25, 0.0065, 0.25], ["Sb", "8f", 0, 0.0925, 0.4418], ["O", "8d", 0.309, 0, 0], ["O", "8f", 0, 0.0332, 0.3267], ["I", "8f", 0, 0.1264, 0.842], ["I", "8f", 0, 0.1551, 0.124]]}}, "notes_on_the_results": {"notes": ["Through its 2 O and 4 I, Mn1 shares edges with 4 Mn and 4 Sb. Through its 2 O and 4 I, Mn2 shares faces with 2 Mn, edges with 2 Mn and 2 Sb, and corners with 2 Sb. Through its 3 O and 2 I, Sb shares edges with 4 Mn and 1 Sb, and corners with 2 Mn and 2 Sb (Sb–I–Sb 134°).", "The strongest bonds, judged by their lengths, form layers, and the shortest contact between those is Sb–I at 3.93 Å.", "The formation energy is relative to Mn's fitted energy, rhombohedral Sb, O₂'s fitted energy and solid I₂.", "The relaxed crystal is itself among the listed phases, one from OQMD.", "Occupations of the d shells' natural orbitals, out of 1 for each spin, with U = 1.7 eV on Mn: Mn1, majority 1.00 × 4, 0.96 and minority 0.13, 0.09, 0.04, 0.03, 0.02; Mn2, majority 1.00 × 4, 0.96 and minority 0.11, 0.07, 0.05, 0.03, 0.02.", "The band gap is indirect, from a point near k = (0.5, 0, 0.5) to a point near k = (0.52, 0, 0). At their nearest, the two edges' k-points lie 0.21 Å⁻¹ apart. The least direct gap lies at a point near k = (0.52, 0, 0). Here k is in the reciprocal axes of the conventional cell."]}, "run_times": {"relaxation_and_ground_state": ["The learned potential PET-OMat, first guess at the structure, which DFT may not use (26 atoms): 10 s on 4 vCPUs (AMD EPYC).", "Our DFT code, r²SCAN+U+rVV10 single point, 24 runs (spin-polarised): from 13 s (26 atoms, 16 k-points, light settings) to 89 s (52 atoms, 54 k-points, light settings) on 16 vCPUs (AMD EPYC), summing to 9.5 min.", "Our DFT code, r²SCAN+U+rVV10 relaxation, 3 runs (26 atoms, spin-polarised): from 42 s (16 k-points, 7 steps) to 1.9 min (80 k-points, 5 steps) on 16 vCPUs (AMD EPYC), summing to 3.4 min.", "Our DFT code, r²SCAN+U+rVV10 single point with band energies, 4 runs (26 atoms, spin-polarised): from 27 s (12 k-points, bands at 10 k-points) to 1.9 min (80 k-points, bands at 45 k-points) on 16 vCPUs (AMD EPYC), summing to 5.6 min.", "Our DFT code, r²SCAN+U+rVV10+SOC single point with band energies (26 atoms, 12 k-points, bands at 10 k-points): 48 s on 16 vCPUs (AMD EPYC).", "Together these used 5.1 vCPU-hours."]}}